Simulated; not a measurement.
{"step": "Co(CH3CH(CH2)CH3)Cl* → CoCl* + CH3CH(CH2)CH3*", "abbreviations": {"CH3CH(CH2)CH3": "isobutyl, C4H9"}, "face": "CoAl(110)", "about": "Part of a network of reactions for the thermal atomic layer deposition of CoAl on itself. The slab was cut from the crystal at rev-vdW-DF2's lattice (a = 2.839 Å), and is 6.2 Å thick, with its lowest 50% of atoms held and Al and Co outermost. It's the face that NiAl and RhAl have lowest in rev-vdW-DF2, and its surface energy is 5% above that of CoAl's own lowest, (210), at the middle of the film's range of chemical potentials. In rev-vdW-DF2's tests of this slab with Cl, CO and an adatom, a finer k-mesh than the energies' moved an energy of adsorption by up to 0.02 eV (0.8%), a wider cell (where the site was the same) by 0.006 eV (0.3%), and more held layers by 0.04 eV (1.9%), where the percentages are of those energies' mean size. The clean slab has no moment in rev-vdW-DF2, but r²SCAN+rVV10 has a magnetic state that is 41 meV an atom lower, which isn't used.", "method": "Plane-wave PAW DFT in our DFT code. rev-vdW-DF2 made the structures and vibrations, from starts that learned potentials proposed, and r²SCAN+rVV10, optB88-vdW and RPBE are single points on those structures. optB88-vdW is close kin to rev-vdW-DF2, so their agreement shows little, and RPBE has no dispersion, so it binds large fragments too weakly. A star marks what is adsorbed. Each fragment is alone in its cell on a clean face, where a film that grows is crowded and rough. Energies are electronic, with no zero-point energy unless they say so. The slab is Al32Co32, with its lowest 32 atoms held, in a cell of 0.91 nm² by 25 Å, with a dipole correction. Its k-mesh is 2×2 shifted for structures and 3×3 shifted for energies, which are extrapolated from a Gaussian smearing of 0.2 eV. Each energy had a search for lower electronic states. rev-vdW-DF2's also tested for a magnet, and the other methods have spin only where it found one. Wavenumbers are with the slab held still, so by the reduced mass the stretch of a bond to one of its atoms is too low, by up to about half where that atom is much the lighter. Reactants and products are each at their lowest found, and apart, from runs that aren't among those timed here. Atoms count as bonded within 1.22 times the sum of their covalent radii plus 0.1 Å, and hollows of different stacking aren't told apart.", "search": "The learned potential PET-MAD began 18 scans and 40 guesses with the bonds half made, and refined the lowest, which it also tried at 24 other places. Another learned potential climbed from 32 copies of the lowest tops. DFT tried 3 of the lowest paths, and a lower one may exist. Moves between sites and conformers are taken to be faster than the step. One calculator jumped between all these structures, which is the likely cause of any warning on its trajectory's energy.", "known_errors": ["Against 15 barriers of small molecules on Ru, Rh, Ir and NiAl, derived from measurements (three are those of functionals that match molecular beams, one of them RPBE), the mean absolute error was 0.41 eV (46% of the mean size) in rev-vdW-DF2, 0.50 (55%) in r²SCAN+rVV10, 0.35 (39%) in optB88-vdW and 0.16 (18%) in RPBE. On average rev-vdW-DF2 put the 7 from the gas 0.56 eV (77%) too low, the 5 splittings on the surface 0.29 eV (31%) too low and the 3 recombinations 0.28 eV (22%) too high. In rev-vdW-DF2, 29 differences between them of over 0.2 eV (0.87 on average) were 58% off, and 86% had the right sign. So rev-vdW-DF2 missed our pass mark (0.2 eV and 25%, with differences under 50% off and 85% right in sign). RPBE met it. Trends between faces are barely tested. No measured case had a halogen, a precursor or a large ligand, or was on Mo or a silicide.", "In all 26 whole reactions that were checked against tabulated enthalpies (of metal halides, carbonyls and RuO₄), all four methods put the way from the gaseous precursor to the film too far uphill, by a mean 1.6 to 1.9 eV a molecule (47% to 57% of the mean size). Their spread doesn't show this error, and how it's shared among the steps is unknown.", "A random 162 steps were searched again on PET-MAD alone, about three times as hard and from another seed. In rev-vdW-DF2 its top was over 0.1 eV lower (about 14% of a typical barrier) in 24, and that much higher in 11. Only 10 of the lower ones were converged saddles that lead to the products, and those were at most 0.5 eV lower.", "As a test of the program alone, VASP made r²SCAN+rVV10 single points on the same structures for 1099 steps of smaller fragments without spin. Its barriers differed from our DFT code's by a mean 0.004 eV (0.6% of their mean size), and by at most 0.03."], "outcome": "The top is a saddle that was converged on DFT's forces, with a negative curvature along its mode. DFT relaxations from its two sides gave the structures before and after it. Those could stop at 0.05 eV/Å, so either may be a shelf and no true minimum.", "top_above_the_reactants_eV": {"rev-vdW-DF2": 0.24, "optB88-vdW": 0.18, "RPBE": -0.06}, "reaction_energy_eV": {"rev-vdW-DF2": -0.36, "optB88-vdW": -0.35, "RPBE": -0.74, "signs": "agree"}, "rates": {"about": "By transition-state theory, at kT/h over the highest in free energy of the top and the two sides, with no tunnelling, diffusion or count of equivalent paths. Where two fragments meet, a constant is per site, and is to be multiplied by both coverages. The adsorbate's atoms vibrate harmonically on a rigid slab, with imaginary modes and those under 50 cm⁻¹ raised to that, which understates the entropy of what is loosely bound.", "°C": [200, 300, 400], "forward": {"rev-vdW-DF2_zero_point_change_to_the_top_eV": -0.01, "rev-vdW-DF2_prefactor_over_the_top_at_300_°C_per_s": "5.7e+13", "log10_rate_constant_per_s": {"rev-vdW-DF2": [11.3, 11.8, 12.1], "r²SCAN+rVV10": [8.7, 9.7, 10.3], "optB88-vdW": [11.9, 12.3, 12.5], "RPBE": [13.0, 13.1, 13.1], "range": [4.3, 3.4, 2.8], "range_without_RPBE": [3.2, 2.6, 2.2]}}, "backward": {"rev-vdW-DF2_zero_point_change_to_the_top_eV": 0.01, "rev-vdW-DF2_prefactor_over_the_top_at_300_°C_per_s": "2.8e+12", "log10_rate_constant_per_s": {"rev-vdW-DF2": [5.9, 7.1, 7.9], "r²SCAN+rVV10": [5.0, 6.3, 7.2], "optB88-vdW": [6.7, 7.7, 8.4], "RPBE": [3.6, 5.1, 6.1], "range": [3.1, 2.6, 2.3], "range_without_RPBE": [1.7, 1.4, 1.2]}}}, "in_rev-vdW-DF2": {"apart": {"Co(CH3CH(CH2)CH3)Cl*": "Co to 2 Al and 2 Co; C to 1 Co; Cl to 1 Co", "CoCl*": "Co to 2 Al and 2 Co", "CH3CH(CH2)CH3*": "C to 1 Al and 2 Co"}, "along_the_path": {"before": {"eV_against_the_top_on_the_structures_mesh": -0.18, "parting_Co1–C2_Å": 1.93, "bonded": "Co to 1 Al and 2 Co; C to 1 Co; H to 1 Co; Cl to 1 Al"}, "top": {"eV_against_the_top_on_the_structures_mesh": 0.0, "parting_Co1–C2_Å": 2.41, "bonded": "Co to 2 Al and 2 Co; C to 1 Co"}, "after": {"eV_against_the_top_on_the_structures_mesh": -0.38, "parting_Co1–C2_Å": 3.22, "bonded": "Co to 2 Al and 2 Co; C to 1 Al and 2 Co; H to 1 Co"}}, "at_the_top": {"bonds_to_the_slab_Å": {"Co1–Co(s)": [2.24, 2.32], "Co1–Al(s)": [2.51, 2.74], "C2–Co(s)": [2.11]}, "own_bonds_Å": {"C2–C5": 1.55, "C5–C7": 1.53, "C5–C11": 1.53, "Co1–Cl15": 2.12}, "bader_charge_e": -0.77, "bader_charges_e": {"Co1": 0.11, "C2": -0.31, "C5": 0.06, "C7": 0.02, "C11": 0.01, "Cl15": -0.54}, "work_function_eV": {"clean": 5.0, "with_it": 5.03}, "d_band_centre_of_the_bonded_atoms_when_clean_eV": -0.72, "moment_of_the_cell_μB": 3.5, "largest_move_of_a_slab_atom_Å": 0.23, "wavenumbers_cm-1": "87i 34 55 59 77 93 107 131 159 181 212 232 278 335 384 396 504 531 797 880 907 939 984 1049 1129 1143 1167 1247 1324 1341 1348 1370 1417 1431 1443 1446 2673 2701 2762 2911 2928 2977 2992 3003 3009", "structure_Å": "Co1 0.00 0.00 1.64; C2 1.64 1.73 1.98; H3 1.81 2.83 1.88; H4 0.75 1.73 2.65; C5 2.84 1.17 2.79; H6 3.71 0.97 2.11; C7 3.33 2.23 3.78; H8 3.63 3.16 3.26; H9 4.20 1.87 4.35; H10 2.53 2.49 4.50; C11 2.55 -0.14 3.50; H12 1.74 -0.02 4.24; H13 3.45 -0.51 4.02; H14 2.24 -0.94 2.80; Cl15 -1.15 -0.57 3.34; Al(s) -1.47 1.22 0.02; Al(s) 1.86 -1.16 0.01; Co(s) -0.62 -1.15 -0.17; Co(s) 1.10 1.22 0.00"}}, "notes": ["In RPBE the top lies below the reactants or the products, so the barrier is only the rise to the higher of those."], "doubts": ["Some of these results are doubtful; see the notes after them."], "notes_on_the_results": {"doubts": ["Co(CH3CH(CH2)CH3)Cl* has a moment, but r²SCAN+rVV10 would make the whole slab a magnet. So that method ran without spin, and its energy includes rev-vdW-DF2's change with spin, of -0.01 eV.", "Co(CH3CH(CH2)CH3)Cl* had the program's warning on its electronic state: unconfirmed state.", "CoCl* has a moment, but r²SCAN+rVV10 would make the whole slab a magnet. So that method ran without spin, and its energy includes rev-vdW-DF2's change with spin, of -0.49 eV.", "CoCl* had the program's warning on its electronic state: lower energy magnetic state.", "The top has a moment, but r²SCAN+rVV10 would make the whole slab a magnet. So that method ran without spin, and its energy includes rev-vdW-DF2's change with spin, of -0.56 eV."]}, "run_times": ["a search for a fragment's poses with the learned potential PET-MAD (79 atoms): 583 s on 16 vCPUs (AMD EPYC).", "a search for a step's saddles with the learned potential PET-MAD (79 atoms): 1,314 s on 16 vCPUs (Intel Xeon).", "rev-vdW-DF2 search for a saddle and its ends in our DFT code, with the learned potential PET-MAD choosing the steps, 2 runs (79 atoms): 986 to 1,174 s each on 16 vCPUs (AMD EPYC, Intel Xeon).", "rev-vdW-DF2 relaxation of a slab in our DFT code (64 atoms): 17 s on 16 vCPUs (AMD EPYC).", "rev-vdW-DF2 single point on a slab in our DFT code, with a search for lower electronic states, 4 runs (64 to 79 atoms): 11 to 375 s each on 16 vCPUs (AMD EPYC).", "r²SCAN+rVV10 single point on a slab in our DFT code, with a search for lower electronic states, 2 runs (64 to 79 atoms): 66 to 99 s each on 16 vCPUs (AMD EPYC).", "optB88-vdW single point on a slab in our DFT code, with a search for lower electronic states, 2 runs (64 to 79 atoms): 23 to 334 s each on 16 vCPUs (AMD EPYC).", "RPBE single point on a slab in our DFT code, with a search for lower electronic states, 2 runs (64 to 79 atoms): 18 to 683 s each on 16 vCPUs (AMD EPYC).", "searches for saddles and their ends with a learned potential, and not DFT (79 atoms): 13 s on one shared H100.", "rev-vdW-DF2 force constants of an adsorbate by finite differences in our DFT code, 3 runs (79 atoms): 459 to 618 s each on 16 vCPUs (AMD EPYC)."]}